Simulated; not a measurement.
{"formula": "Sr2PbV2O8", "space_group": "R3m", "property": "orbital make-up of the electronic states", "method": {"name": "r²SCAN, with Löwdin's projections of the states", "program": "our DFT code", "known_error": "In our tests on 61 crystals, our DFT code and VASP agreed within 0.05 eV on a centre and 1 point on a share nine times in ten, but another choice of orbitals often changes a share by 10 to 60% of itself, and typically moves a centre by 0.1 eV, or by 0.3 for an early metal's d and 0.7 for a metal's p."}, "notes": ["Our DFT code projects the states on free atoms' orbitals, made orthogonal by Löwdin's method, and our own script averages over energy, so counts and shares are approximate.", "A shell's centre is the mean energy of the middle 80% of its filled states, over all its element's atoms, and its marks are the means around their 10% and 90% points. Its count includes its share of the bonds, so a formally empty shell has one too.", "What a shell has below the lowest energy that is counted, as in the 2s bands of N, O and F, is left out, so its count can be short.", "Energies are from the valence-band top, and states are counted down to −12 eV, or −17 for Pb 6s. A shell may have gaps between its marks, so its centre is a mean and needn't be a level. Weight in a distant band can pull a mark far out, and the centre too.", "The shares of the highest filled and the lowest empty state are means over any states that are degenerate with them. Those within 0.3 eV can differ, since a flatter band nearby can outweigh that state.", "The rest of the states lies in shells that aren't named, such as most elements' outer s, or in no orbital, as between the atoms. Most metals' empty p shells aren't projected on, so their neighbours' counts and shares take in part of that weight.", "The empty d shell of Sr is projected on for the shares, and not for the counts.", "The d shell of Sr is wide enough to take in part of the neighbours' states, so its weight in the filled states can be too high.", "These states are calculated without spin–orbit coupling, which would split Pb 6p.", "The remaining notes are on the crystal's structure and ground state.", "In our tests on thirteen oxides of pentavalent V, the gap in r²SCAN was from 13% narrower than the measured one to 30% wider, and more often wider.", "With spin–orbit coupling a gap in r²SCAN is usually too narrow, so it needn't be nearer the real one than the gap without."], "values": {"filled_shells": {"Pb 6s": {"electrons_per_atom": 1.9, "centre_eV": -5.09, "lower_mark_eV": -6.6, "upper_mark_eV": -0.3}, "Pb 6p": {"electrons_per_atom": 0.8, "centre_eV": -3.0, "lower_mark_eV": -3.7, "upper_mark_eV": -1.3}, "V 3d": {"electrons_per_atom": 3.0, "centre_eV": -2.82, "lower_mark_eV": -3.6, "upper_mark_eV": -1.8}, "O 2p": {"electrons_per_atom": 4.9, "centre_eV": -1.76, "lower_mark_eV": -3.3, "upper_mark_eV": -0.4}}, "shares_within_0.3_eV_of_the_valence_band_top_percent": {"O 2p": 87, "Pb 6s": 7, "V 3d": 2, "Sr 4d": 1, "the rest": 2}, "shares_within_0.3_eV_of_the_conduction_band_bottom_percent": {"V 3d": 63, "O 2p": 17, "Pb 6p": 13, "Sr 4d": 3, "the rest": 5}, "shares_of_the_highest_filled_state_percent": {"O 2p": 71, "Pb 6s": 21, "V 3d": 5, "the rest": 3}, "shares_of_the_lowest_empty_state_percent": {"V 3d": 54, "Pb 6p": 23, "O 2p": 12, "Sr 4d": 2, "the rest": 9}}, "structure": {"cell": {"a": 5.637, "c": 20.158}, "sites": [["Sr", "3a", 0, 0, 0], ["Sr", "3a", 0, 0, 0.2007], ["Pb", "3a", 0, 0, 0.4032], ["V", "3a", 0, 0, 0.6061], ["V", "3a", 0, 0, 0.7954], ["O", "3a", 0, 0, 0.5219], ["O", "3a", 0, 0, 0.8792], ["O", "9b", 0.1656, 0.8344, 0.7668], ["O", "9b", 0.1681, 0.8319, 0.301]], "relaxed_in": "r²SCAN", "starting_structure": "a calculated one, made by putting other elements into a structure from the Materials Project or the Crystallography Open Database and relaxing it with the learned potential PET-OMat"}, "ground_state": {"method": "r²SCAN", "program": "our DFT code", "energy_above_hull_meV_per_atom": 4, "magnetic_order": "none"}, "run_times": {"this_property": ["Our DFT code, r²SCAN single point with density of states, 2 runs (13 atoms, 6×6×6 k-mesh, 12×12×12 k-mesh for the density of states): 35 to 53 s each on 16 vCPUs (Intel Xeon).", "Of these, the runs added for the analysis of the shells (methods run: r²SCAN) used 9.3 vCPU-minutes.", "Of these, the runs added for the analysis of the band edges (methods run: r²SCAN) used 14 vCPU-minutes.", "A calculation may also rest on runs that weren't added for it."]}}